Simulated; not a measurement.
{"material": "amorphous SiO₂/largely crystalline HfO₂ with an oxide layer of 75% Lu and 25% P", "family": "dipole layers between amorphous silica and largely crystalline hafnia", "design": {"dopant": "Lu", "codopant": "P", "share": 25}, "added_cations_1e14_per_cm2": {"Lu": 5.44, "P": 1.81}, "method": "Learned potentials made this structure. NEP89 quenched the two films, and PET-MAD relaxed them, and then, with every mass set to 25 u, melted the middle of the stack at 5000 K, held it at 3200 K for 4.5 ps, cooled it to 1400 K in 9 ps and then to 100 K, and relaxed it. r²SCAN at 500 eV (PAW, Γ point, dipole correction) then relaxed it for up to 12 steps, towards 0.12 eV/Å. Atoms tagged 0 stayed where the potentials put them, and those tagged 2 moved as one body. The undoped stacks' and crystalline oxides' values were calculated beforehand in the DFT code, with the same PAW files. A threshold shift is the vacuum step of a blank, which is the same stack with a layer of HfO₂, less this stack's. In trials with P alone, no chain of bonds joined the silica to the hafnia in 3 of 16 cells. The shift of such a cell is that of two separate faces with the oxide between them, and not of a bonded gate stack.", "check_against_measurements": "This method missed its check: for six elements, differences between mean shifts were 0.32 V off, where 0.25 was allowed and predicting no change gives 0.44. That supports a large change's direction, and not its size. The other quantities are unchecked. No measured shift was compared for Lu. No measured shift was compared for P.", "limits": "There is no silicon channel, gate metal or fixed charge, and the layer was put at the interface by hand. The potentials have no explicit long-range electrostatics. PET-MAD's energies favour large dipoles more than r²SCAN's do, so it probably exaggerates differences between layers. The slab's free faces can set its gap. The melt's height is fixed by an assumed volume for each oxide, which the added thickness mostly repeats.", "note": "This is one small glass. Its step scatters from glass to glass by 0.6 to 1.2 V, depending on the layer, so only the mean of many is a prediction. A state's shares are as the DFT code divides it among the atoms, and another division would give other shares.", "zero_of_the_shifts": "The blank only adds HfO₂ to HfO₂, which should shift nothing, yet its vacuum step lies 0.26 ± 0.05 V from that of the stack with no layer, for an unknown cause. So the zero of these shifts is unsure by about that much, and those from the blank were mostly more negative than the measured ones.", "threshold_shift_of_all_cells_V": {"mean": -0.301, "standard_error": 0.088, "cells": 125, "mean_from_the_stack_with_no_layer": -0.046}, "r2SCAN": {"vacuum_step_hafnia_less_silica_eV": -1.647, "slab_gap_eV": 4.024, "highest_filled_state_shares": {"O": 0.94, "Si": 0.03, "Hf": 0.0, "P": 0.0, "Lu": 0.03}, "lowest_empty_state_shares": {"O": 0.4, "Si": 0.0, "Hf": 0.59, "P": 0.0, "Lu": 0.0}, "threshold_shift_V": 0.913, "largest_force_left_eV_per_angstrom": 1.521, "dopants": {"Lu": {"effective_coordination_number": 5.36, "oxygen_bond_angstrom": 2.236, "share_of_its_oxygens_on_Si": 0.29, "share_of_its_oxygens_on_Hf": 0.64}, "P": {"effective_coordination_number": 3.92, "oxygen_bond_angstrom": 1.544, "share_of_its_oxygens_on_Si": 0.25, "share_of_its_oxygens_on_Hf": 0.38}}, "Si_O_Si_bridges": 44, "oxygens_on_one_Si": 8, "O_O_bonds": 0}, "structure_from_the_learned_potentials": {"cell_angstrom": [10.5, 10.5, 29.0], "elements": "O O Si O O O O O O O Si O O O Si Si O O Si Si O O Si Si O O Si O Si Si O Si Si Si Si Si O Si Si O Si O Si O O O O O Si O O O O O O Si O O O O O O O Si O O Si O O O O O O Hf Hf Hf O O O Hf O O O O O Hf O O O Hf Hf Hf O O O Hf O O O O O Hf O O O O O O O Hf O O O O Hf O Hf O O Hf Hf O O O Hf O O O O O Hf O Hf Hf Hf Hf O Hf O O O Hf O Hf O P O O O Lu O O O P O Lu O Lu O O O Lu Lu O O Lu", "tags": "1010001011010010111101101000001110001111111110101111000010000010000101112211222121112211111212222121121221212212111112122111222222211112111222211111111111111111111111", "positions_angstrom": [[8.597, 8.9, 9.908], [10.096, 2.97, 5.972], [1.391, 9.842, 11.201], [10.276, 7.886, 8.095], [8.275, 9.634, 7.451], [0.673, 5.413, 7.213], [0.962, 2.855, 12.843], [6.567, 9.819, 5.306], [1.051, 6.363, 9.655], [1.98, 0.622, 11.976], [7.968, 6.648, 6.32], [7.157, 6.251, 12.451], [10.433, 0.871, 7.516], [6.603, 4.826, 8.313], [5.705, 6.873, 12.88], [10.237, 1.318, 5.961], [6.369, 3.361, 12.775], [7.666, 0.237, 14.29], [6.899, 10.45, 12.877], [2.188, 5.463, 10.341], [8.426, 7.992, 5.465], [3.272, 2.65, 11.108], [8.578, 5.907, 11.71], [3.906, 7.888, 7.871], [3.495, 6.33, 10.628], [9.047, 0.356, 5.337], [1.273, 0.52, 8.347], [5.052, 3.951, 6.491], [8.095, 9.594, 5.839], [8.754, 8.41, 8.403], [7.623, 3.108, 10.318], [3.792, 7.895, 10.817], [3.068, 2.791, 9.49], [2.573, 0.771, 5.807], [4.541, 2.48, 6.942], [5.128, 10.182, 5.972], [2.481, 8.659, 11.404], [0.552, 4.486, 12.849], [9.054, 8.774, 11.45], [9.449, 7.258, 11.785], [7.996, 4.246, 9.213], [5.112, 7.892, 11.749], [2.382, 2.126, 12.37], [2.634, 4.326, 9.288], [0.884, 5.188, 14.227], [2.347, 10.496, 7.243], [9.498, 4.782, 12.421], [4.578, 6.407, 7.722], [7.44, 2.528, 11.893], [8.776, 2.24, 12.746], [8.387, 5.533, 10.137], [6.779, 1.024, 11.697], [7.896, 7.128, 7.89], [5.435, 1.147, 6.654], [3.135, 2.264, 6.146], [9.962, 4.317, 6.934], [7.757, 9.174, 12.323], [4.354, 2.448, 8.548], [2.32, 7.533, 7.632], [6.473, 6.124, 5.963], [8.878, 5.3, 6.21], [1.109, 0.936, 5.126], [4.122, 8.512, 9.352], [0.96, 6.769, 8.107], [9.624, 3.639, 8.381], [4.681, 8.892, 6.857], [5.628, 5.337, 7.114], [1.826, 1.88, 9.029], [3.78, 10.468, 5.048], [10.396, 9.61, 11.806], [1.582, 4.963, 11.712], [1.137, 10.009, 9.594], [5.809, 5.578, 21.942], [7.064, 2.076, 23.523], [6.015, 5.529, 19.827], [6.005, 2.075, 19.768], [8.532, 5.58, 22.128], [5.81, 2.077, 21.941], [5.772, 0.328, 23.898], [0.64, 9.62, 16.475], [5.77, 7.333, 23.897], [10.064, 9.209, 18.344], [2.095, 5.742, 17.949], [7.142, 7.288, 19.903], [0.517, 3.829, 23.89], [9.648, 7.329, 22.416], [7.362, 1.961, 18.172], [9.988, 7.342, 20.252], [0.288, 2.956, 15.717], [3.472, 0.188, 18.485], [8.64, 0.386, 18.572], [7.066, 9.075, 23.523], [4.424, 2.047, 18.372], [3.284, 2.08, 22.137], [5.812, 9.074, 21.94], [9.646, 3.829, 22.415], [0.518, 0.328, 23.89], [7.15, 3.835, 19.97], [8.534, 9.078, 22.129], [4.627, 3.886, 20.201], [6.236, 4.975, 15.662], [4.396, 7.332, 22.428], [4.633, 8.993, 18.355], [8.213, 7.327, 23.946], [2.958, 3.829, 23.95], [4.63, 7.3, 20.295], [5.77, 3.831, 23.898], [9.973, 5.582, 18.267], [8.211, 3.829, 23.942], [1.809, 9.078, 23.523], [10.0, 3.835, 20.285], [0.516, 7.329, 23.89], [4.642, 5.674, 18.269], [2.214, 0.792, 17.0], [3.508, 3.974, 18.225], [1.964, 0.398, 19.816], [0.708, 2.057, 19.89], [0.56, 5.573, 21.934], [3.239, 3.512, 16.304], [1.81, 5.576, 23.522], [7.065, 5.579, 23.523], [1.98, 7.273, 20.074], [4.669, 0.282, 20.256], [7.42, 9.208, 18.068], [9.647, 0.33, 22.417], [3.282, 9.081, 22.137], [2.958, 0.329, 23.952], [3.282, 5.58, 22.136], [0.557, 2.077, 21.935], [8.213, 0.327, 23.945], [4.398, 0.33, 22.428], [7.183, 0.303, 20.061], [6.084, 9.073, 19.812], [0.838, 9.04, 19.868], [3.381, 7.312, 18.646], [4.398, 3.831, 22.426], [0.811, 0.401, 14.857], [1.982, 2.095, 15.471], [3.261, 2.352, 13.747], [0.559, 9.074, 21.935], [8.53, 2.078, 22.129], [1.811, 2.078, 23.522], [2.956, 7.329, 23.951], [0.786, 5.542, 19.754], [9.922, 0.301, 20.311], [4.864, 9.192, 14.494], [5.461, 9.753, 15.794], [10.006, 1.968, 18.346], [3.428, 8.887, 14.546], [9.486, 1.519, 14.57], [7.784, 7.038, 16.215], [2.11, 8.929, 18.088], [8.708, 4.699, 16.153], [7.432, 5.532, 16.38], [5.88, 7.931, 14.215], [7.493, 9.203, 15.859], [9.201, 0.012, 16.437], [8.677, 3.712, 18.435], [0.222, 7.766, 16.082], [1.916, 3.649, 19.44], [7.255, 5.454, 17.963], [0.398, 5.602, 16.16], [4.982, 3.931, 14.127], [4.679, 5.737, 13.297], [5.318, 10.14, 13.306], [8.705, 7.388, 18.476]]}, "structure_after_r2SCAN": {"cell_angstrom": [10.5, 10.5, 29.0], "elements": "O O Si O O O O O O O Si O O O Si Si O O Si Si O O Si Si O O Si O Si Si O Si Si Si Si Si O Si Si O Si O Si O O O O O Si O O O O O O Si O O O O O O O Si O O Si O O O O O O Hf Hf Hf O O O Hf O O O O O Hf O O O Hf Hf Hf O O O Hf O O O O O Hf O O O O O O O Hf O O O O Hf O Hf O O Hf Hf O O O Hf O O O O O Hf O Hf Hf Hf Hf O Hf O O O Hf O Hf O P O O O Lu O O O P O Lu O Lu O O O Lu Lu O O Lu", "tags": "1010001011010010111101101000001110001111111110101111000010000010000101112211222121112211111212222121121221212212111112122111222222211112111222211111111111111111111111", "positions_angstrom": [[8.609, 8.836, 9.94], [10.096, 2.97, 5.972], [1.428, 9.74, 11.127], [10.276, 7.886, 8.095], [8.275, 9.634, 7.451], [0.673, 5.413, 7.213], [1.037, 2.646, 12.771], [6.567, 9.819, 5.306], [1.099, 6.446, 9.659], [2.096, 0.552, 11.744], [7.968, 6.648, 6.32], [7.181, 6.182, 12.538], [10.433, 0.871, 7.516], [6.603, 4.826, 8.313], [5.721, 6.762, 12.963], [10.237, 1.318, 5.961], [6.652, 3.22, 12.546], [7.834, 0.307, 14.173], [7.024, 10.395, 12.82], [2.106, 5.348, 10.237], [8.426, 7.992, 5.465], [3.28, 2.727, 10.992], [8.565, 5.763, 11.772], [3.906, 7.888, 7.871], [3.347, 6.138, 10.864], [9.047, 0.356, 5.337], [1.273, 0.52, 8.347], [5.052, 3.951, 6.491], [8.095, 9.594, 5.839], [8.754, 8.41, 8.403], [7.673, 2.874, 10.071], [3.751, 7.706, 10.884], [3.041, 2.836, 9.39], [2.573, 0.771, 5.807], [4.541, 2.48, 6.942], [5.128, 10.182, 5.972], [2.476, 8.554, 11.43], [0.565, 4.264, 12.584], [9.113, 8.638, 11.46], [9.47, 7.108, 11.772], [8.011, 4.17, 9.156], [5.078, 7.728, 11.82], [2.488, 2.026, 12.211], [2.691, 4.378, 9.083], [1.289, 5.056, 13.691], [2.347, 10.496, 7.243], [9.474, 4.636, 12.509], [4.578, 6.407, 7.722], [7.62, 2.31, 11.637], [9.018, 1.949, 12.364], [8.334, 5.366, 10.218], [6.861, 0.831, 11.544], [7.896, 7.128, 7.89], [5.435, 1.147, 6.654], [3.135, 2.264, 6.146], [9.962, 4.317, 6.934], [7.864, 9.035, 12.427], [4.354, 2.448, 8.548], [2.32, 7.533, 7.632], [6.473, 6.124, 5.963], [8.878, 5.3, 6.21], [1.109, 0.936, 5.126], [4.116, 8.329, 9.422], [0.96, 6.769, 8.107], [9.624, 3.639, 8.381], [4.681, 8.892, 6.857], [5.628, 5.337, 7.114], [1.797, 1.898, 9.004], [3.78, 10.468, 5.048], [10.459, 9.491, 11.812], [1.203, 4.496, 11.172], [1.138, 9.944, 9.54], [6.703, 5.144, 21.395], [7.958, 1.642, 22.976], [6.913, 5.142, 19.288], [6.894, 1.663, 19.206], [9.426, 5.146, 21.581], [6.704, 1.643, 21.394], [6.666, -0.106, 23.351], [1.51, 9.194, 15.904], [6.664, 6.899, 23.35], [10.944, 8.87, 17.759], [2.918, 5.315, 17.499], [8.046, 6.885, 19.389], [1.411, 3.395, 23.343], [10.542, 6.895, 21.869], [8.209, 1.541, 17.564], [10.857, 6.936, 19.675], [0.91, 2.868, 15.607], [4.397, -0.256, 17.866], [9.493, -0.023, 18.018], [7.96, 8.641, 22.976], [5.31, 1.639, 17.816], [4.178, 1.646, 21.59], [6.706, 8.64, 21.393], [10.541, 3.395, 21.868], [1.412, -0.106, 23.343], [8.036, 3.419, 19.351], [9.428, 8.644, 21.582], [5.527, 3.436, 19.685], [6.878, 4.683, 15.242], [5.29, 6.898, 21.881], [5.499, 8.486, 17.899], [9.108, 6.893, 23.399], [3.853, 3.395, 23.403], [5.525, 6.843, 19.79], [6.665, 3.397, 23.351], [10.782, 5.186, 17.729], [9.105, 3.395, 23.395], [2.703, 8.644, 22.976], [10.867, 3.413, 19.721], [1.411, 6.895, 23.343], [5.483, 5.233, 17.788], [2.921, 0.48, 16.659], [4.382, 3.534, 17.802], [2.875, -0.045, 19.278], [1.595, 1.59, 19.338], [1.454, 5.139, 21.387], [3.996, 3.178, 15.863], [2.704, 5.142, 22.975], [7.96, 5.145, 22.976], [2.848, 6.874, 19.594], [5.551, -0.139, 19.674], [8.206, 8.81, 17.583], [10.541, -0.104, 21.87], [4.176, 8.647, 21.59], [3.852, -0.105, 23.405], [4.177, 5.146, 21.589], [1.451, 1.643, 21.388], [9.107, -0.107, 23.398], [5.292, -0.104, 21.882], [8.072, -0.083, 19.529], [6.952, 8.647, 19.311], [1.726, 8.656, 19.309], [4.226, 6.868, 18.17], [5.292, 3.397, 21.879], [1.354, 0.288, 14.496], [2.497, 1.824, 15.248], [3.511, 2.165, 13.466], [1.453, 8.64, 21.388], [9.424, 1.644, 21.582], [2.705, 1.644, 22.975], [3.85, 6.895, 23.404], [1.611, 5.135, 19.225], [10.809, -0.142, 19.774], [5.013, 9.194, 14.537], [5.684, 9.817, 15.774], [10.844, 1.522, 17.826], [3.549, 8.953, 14.686], [9.926, 1.305, 14.186], [8.37, 6.793, 15.619], [2.987, 8.502, 17.536], [9.388, 4.455, 15.539], [8.124, 5.277, 15.838], [5.904, 7.872, 14.283], [7.914, 8.987, 15.476], [9.808, -0.453, 15.846], [9.556, 3.31, 17.788], [1.004, 7.372, 15.611], [2.783, 3.209, 18.969], [8.084, 5.164, 17.424], [1.251, 5.227, 15.722], [5.294, 3.718, 13.985], [4.75, 5.622, 13.468], [5.444, 10.061, 13.298], [9.569, 7.025, 17.898]]}, "run_times": ["melt and quench of 2 cells with the learned potential PET-MAD, 64 runs (166 atoms): 4,031 to 7,036 s each on 4 vCPUs (AMD EPYC).", "r²SCAN relaxation, 126 runs (166 atoms): 109 to 1,159 s each on 16 vCPUs (AMD EPYC, Intel Xeon).", "HSE06 single point, 4 runs (166 atoms): 487 to 1,197 s each on 16 vCPUs (AMD EPYC, Intel Xeon)."]}